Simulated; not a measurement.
{"formula": "Y2Ir4CuGe3", "space_group": "P-4m2", "property": "relaxed structure and formation energy", "method": {"name": "r²SCAN", "program": "our DFT code", "known_error": "On alloys and other crystals with few anions or none in our tests, it missed measured formation enthalpies by 0.05 eV per atom and volumes by 1.5% on average. Its competing phases and elements may have used any of our builds. Put on one zero, their energies agreed within 0.13 meV per atom in nine of ten, but about one magnetic run in fifty ended in another state."}, "notes": ["A learned potential took the relaxation's first steps, and DFT finished it. No distortion of lower symmetry was looked for, except any that an order of spins or orbitals brings, so the crystal may be unstable against one.", "The values with spin–orbit coupling rest on a further run, with no atom moved. All the others leave it out. In our tests on six compounds, our DFT code and VASP differed by 0.01 eV per atom on average in the coupling's effect on the formation energy.", "The hull is built from a list of measured and predicted phases of these elements, in the same method. Most of those were relaxed by a learned potential and then loosely by DFT, which in a few left the potential's cell as it was.", "In our tests the cohesive energies of 22 transition metals missed by 0.4 eV per atom on average, and a compound carries its elements' errors in proportion.", "The states at the Fermi level are averaged over about 0.1 eV.", "A label such as Ir1 counts that element's sites, in the structure's order.", "The formation energy is relative to hcp Y (ferromagnetic in r²SCAN, unlike the real metal; the moments lower that metal by about 40 meV per Y atom), fcc Ir, fcc Cu and diamond Ge.", "Our list of phases has no other structure of this formula, so none was compared."], "structure": {"cell": {"a": 4.127, "c": 10.24}, "sites": [["Y", "2g", 0, 0.5, 0.2531], ["Ir", "1a", 0, 0, 0], ["Ir", "1b", 0.5, 0.5, 0], ["Ir", "2g", 0, 0.5, 0.6343], ["Cu", "1c", 0.5, 0.5, 0.5], ["Ge", "1d", 0, 0, 0.5], ["Ge", "2g", 0, 0.5, 0.8682]], "relaxed_in": "r²SCAN", "before_relaxation": {"source": "a calculated one from the Alexandria database", "space_group": "P-4m2", "cell": {"a": 4.15, "c": 10.384}, "sites": [["Y", "2g", 0, 0.5, 0.252], ["Ir", "1a", 0, 0, 0], ["Ir", "1b", 0.5, 0.5, 0], ["Ir", "2g", 0, 0.5, 0.6353], ["Cu", "1c", 0.5, 0.5, 0.5], ["Ge", "1d", 0, 0, 0.5], ["Ge", "2g", 0, 0.5, 0.8681]]}}, "values": {"formation_energy_eV_per_atom": -0.752, "energy_above_hull_meV_per_atom": 49, "cohesive_energy_eV_per_atom": 5.98, "band_gap_eV": 0.0, "states_at_fermi_level_per_eV_per_atom": 0.51, "unenhanced_sommerfeld_coefficient_mJ_per_K2_per_mol_of_atoms": 1.21, "density_g_per_cm3": 11.69, "volume_Å3_per_atom": 17.44, "magnetic_order": "none", "formation_energy_with_spin_orbit_eV_per_atom": -0.736, "band_gap_with_spin_orbit_eV": 0.0, "states_at_fermi_level_with_spin_orbit_per_eV_per_atom": 0.53, "dimensions_of_bonding": 3, "is_polar": false, "nearest_neighbours_Å": {"Ir–Ge": 2.4, "Ir–Cu": 2.48, "Y–Ir": 3.14}, "neighbours": {"Y": "8 Ir (4 at 3.14 and 4 at 3.31 Å), 6 Ge (4 at 3.17 and 2 at 3.26 Å) and 2 Cu at 3.26 Å", "Ir1 and Ir2": "4 Ge at 2.47 Å, 4 Ir at 2.92 Å and 4 Y at 3.31 Å", "Ir3": "3 Ge (1 at 2.40 and 2 at 2.48 Å), 2 Cu at 2.48 Å and 4 Y at 3.14 Å", "Cu": "4 Ir at 2.48 Å, 4 Ge at 2.92 Å and 4 Y at 3.26 Å [distorted cuboctahedron]", "Ge1": "4 Ir at 2.48 Å, 4 Cu at 2.92 Å and 4 Y at 3.26 Å [distorted cuboctahedron]", "Ge2": "5 Ir (1 at 2.40 and 4 at 2.47 Å) and 4 Y at 3.17 Å"}, "shortest_distances_of_other_pairs_Å": {"Ge–Ge": 3.97}, "lowest_mixture_of_other_formulas": [{"formula": "Y4Ir7Ge6", "space_group": "Im-3m", "share_of_atoms": 0.85, "formation_energy_eV_per_atom": -0.942, "structure_is_by_analogy": true}, {"formula": "Cu", "share_of_atoms": 0.1}, {"formula": "Ir", "share_of_atoms": 0.05}], "energy_above_that_mixture_meV_per_atom": 49}, "notes_on_the_results": {"notes": ["No lower state came from starting with parallel or opposed spins."]}, "run_times": {"relaxation_and_ground_state": ["The learned potential PET-MAD, first guess at the structure, which DFT may not use (10 atoms): 12 s on 4 vCPUs (Intel Xeon).", "Our DFT code, r²SCAN single point, 11 runs: from 10 s (10 atoms, 196 k-points, light settings) to 50 s (20 atoms, 98 k-points, spin-polarised, light settings) on 4 vCPUs (AMD EPYC), summing to 4.2 min.", "Our DFT code, r²SCAN single point (20 atoms, 108 k-points, spin-polarised, light settings): 34 s on 16 vCPUs (AMD EPYC).", "Our DFT code, r²SCAN relaxation (10 atoms, 256 k-points, 5 steps): 9 s on 16 vCPUs (AMD EPYC).", "Our DFT code, r²SCAN single point with band energies (10 atoms, 256 k-points, bands at 126 k-points): 14 s on 16 vCPUs (AMD EPYC).", "Our DFT code, r²SCAN single point with density of states (10 atoms, 147 k-points, 1,176-point k-mesh for the density of states): 29 s on 4 vCPUs (AMD EPYC).", "Our DFT code, r²SCAN+SOC single point with density of states (10 atoms, 147 k-points, 1,176-point k-mesh for the density of states): 36 s on 16 vCPUs (AMD EPYC).", "Together these used 44 vCPU-minutes."]}}